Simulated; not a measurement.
{"formula": "Sr5PtAu", "space_group": "P2_1/m", "property": "orbital make-up of the electronic states", "method": {"name": "r²SCAN, with Löwdin's projections of the states", "program": "our DFT code", "known_error": "In our tests on 61 crystals, our DFT code and VASP agreed within 0.05 eV on a centre and 1 point on a share nine times in ten, but another choice of orbitals often changes a share by 10 to 60% of itself, and typically moves a centre by 0.1 eV, or by 0.3 for an early metal's d and 0.7 for a metal's p."}, "notes": ["Our DFT code projects the states on free atoms' orbitals, made orthogonal by Löwdin's method, and our own script averages over energy, so counts and shares are approximate.", "A shell's centre is the mean energy of the middle 80% of its filled states, over all its element's atoms, and its marks are the means around their 10% and 90% points. Its count includes its share of the bonds, so a formally empty shell has one too.", "Energies are from the Fermi level, and states are counted down to −12 eV. A shell may have gaps between its marks, so its centre is a mean and needn't be a level. Weight in a distant band can pull a mark far out, and the centre too.", "Densities of states are of both spins, and are converged to about 5%, except beside narrow peaks and in dips. Those at the Fermi level are averaged over about 0.1 eV, so beside a steep edge they take in its tail.", "The rest of the states lies in shells that aren't named, such as most elements' outer s, or in no orbital, as between the atoms. Most metals' empty p shells aren't projected on, so their neighbours' counts and shares take in part of that weight.", "The empty d shell of Sr is projected on for the shares, and not for the counts.", "The d shell of Sr is wide enough to take in part of the neighbours' states, so its weight at the Fermi level can be too high.", "These states are calculated without spin–orbit coupling, which would split Au 5d and Pt 5d."], "structure": {"cell": {"a": 8.583, "b": 4.531, "c": 14.069, "beta": 92.39}, "sites": [["Sr", "2e", 0.0661, 0.25, 0.1704], ["Sr", "2e", 0.3451, 0.25, 0.7798], ["Sr", "2e", 0.3568, 0.25, 0.3695], ["Sr", "2e", 0.671, 0.25, 0.9803], ["Sr", "2e", 0.8578, 0.25, 0.4291], ["Pt", "2e", 0.4396, 0.25, 0.1512], ["Au", "2e", 0.9372, 0.25, 0.6606]], "relaxed_in": "r²SCAN", "starting_structure": "a calculated one from the Alexandria database"}, "values": {"filled_shells": {"Pt 5d": {"electrons_per_atom": 9.6, "centre_eV": -2.91, "lower_mark_eV": -3.1, "upper_mark_eV": -2.7}, "Au 5d": {"electrons_per_atom": 9.9, "centre_eV": -4.73, "lower_mark_eV": -4.9, "upper_mark_eV": -4.6}}, "states_at_the_fermi_level_per_eV_per_atom": 0.72, "mean_states_per_eV_per_atom_in_ranges_from_the_fermi_level": {"−1.5 to 0 eV": 0.55, "−0.3 to 0 eV": 0.55, "0 to 0.3 eV": 0.85, "0 to 1.5 eV": 0.98}, "shares_at_the_fermi_level_percent": {"Sr 4d": 70, "Pt 5d": 2, "Au 5d": 1, "the rest": 28}, "states_at_the_fermi_level_per_eV_per_atom_of_its_element": {"Sr 4d": 0.71, "Pt 5d": 0.091, "Au 5d": 0.038}}, "ground_state": {"method": "r²SCAN", "program": "our DFT code", "energy_above_hull_meV_per_atom": 48, "magnetic_order": "none"}, "notes_on_the_results": {"notes": ["Within 1.5 eV of the Fermi level the density of states, per eV and atom and averaged over about 0.1 eV, is highest (1.33) at +1.40 eV. Within 1.5 eV of the Fermi level it is lowest (0.41) at −0.45 eV."]}, "run_times": {"this_property": ["Our DFT code, r²SCAN single point with density of states, 2 runs (14 atoms, 96 k-points, 600-point k-mesh for the density of states): 72 to 86 s each on 16 vCPUs (AMD EPYC).", "Of these, the runs added for the analysis of the shells (methods run: r²SCAN) used 23 vCPU-minutes.", "Of these, the runs added for the analysis of the Fermi level (methods run: r²SCAN) used 19 vCPU-minutes.", "A calculation may also rest on runs that weren't added for it."]}}